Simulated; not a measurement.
{"formula": "Hf2Zn2Ga", "space_group": "C2/m", "property": "optical response and colour of a metal", "method": {"name": "r²SCAN", "program": "dft", "known_error": "In our tests on 21 metals, its reflectance near 633 nm missed the measured one by 4 percentage points in the median, but by 19 to 28 in copper, TiN and AuAl₂, and in an earlier test by 38 in VN."}, "notes": ["The spectrum is that of independent particles, without local fields or spin–orbit coupling. The free electrons' damping isn't calculated, but taken as 0.1 eV. The transitions between bands are smeared by 0.1 eV, and their lifetimes, which would smooth peaks and dips, are left out.", "A reflectance is a flat surface's at normal incidence, and the colour is that of its mirror reflection in daylight. They and ε are means over polarisations. The film is free-standing and has that mean ε, and the sunlight is AM1.5G. The sphere is far smaller than the wavelength, and a value for a range is a mean over photon energy.", "The lowest plasmon is taken as the first energy at which ε₁ rises through zero with an ε₂ under 2, or under 5 if that zero is sharp. The strongest peak of energy loss can lie far higher. Over 8 eV ε₁ often grazes zero, so the plasmon can be many eV wide, and another zero could have counted. Its energy hasn't been tested against measurement."], "values": {"unscreened_plasma_energy_of_free_electrons_eV": 3.37, "least_unscreened_plasma_energy_over_polarisations_eV": 2.95, "polarisation_of_plasmon_and_onset": "in the direction in which the crystal conducts best", "lowest_plasmon_eV": 15.41, "interband_onset_eV": null, "reflectance_percent": {"450 nm": 43, "550 nm": 49, "633 nm": 49, "650 nm": 50}, "permittivity_at_633_nm": {"ε1": 1.7, "ε2": 16}, "interband_ε2": {"0.5 eV": 58, "0.75 eV": 47, "1 eV": 34, "1.25 eV": 29, "1.5 eV": 24, "2 eV": 16, "3 eV": 12, "5 eV": 12}, "colour_CIELAB": {"L*": 75, "a*": -1, "b*": 5, "C*": 5}, "sunlight_absorbed_by_an_opaque_piece_percent": 45, "daylight_through_a_10_nm_film_percent": 28, "width_of_hyperbolic_range_eV": 0.0, "absorption_of_a_small_sphere_in_water_um2_per_um3": {"400 to 700 nm": 17, "700 to 1350 nm": 5.6}, "mean_interband_ε2_from_800_to_2500_nm": 37}, "structure": {"cell": {"a": 9.977, "b": 4.075, "c": 9.503, "beta": 116.5}, "sites": [["Hf", "4i", 0.0001, 0, 0.3172], ["Hf", "4i", 0.1807, 0, 0.0918], ["Zn", "4i", 0.3628, 0, 0.439], ["Zn", "4i", 0.4693, 0, 0.1121], ["Ga", "4i", 0.2794, 0, 0.6675]], "relaxed_in": "r²SCAN", "starting_structure": "a calculated one from the Alexandria database"}, "ground_state": {"method": "r²SCAN", "program": "dft", "energy_above_hull_meV_per_atom": 62, "magnetic_order": "none"}, "notes_on_the_results": {"notes": ["The free electrons' plasma energy is 3.37 eV (3.9 along c, 3.1 along b and 3.0 perpendicular to the bc plane). The plasmon is given for light polarised in the direction in which the crystal conducts best. That polarisation's ε₁ first rises through zero at 2.24 eV, but with an ε₂ of 11 that is too damped to count as a plasmon. The lowest zero that is sharp, or has little loss, is the plasmon at 15.41 eV.", "For light polarised in the direction in which the crystal conducts best, the ε₂ of the transitions between bands is already over 1 at 0.3 eV, the lowest energy that is looked at, so no onset is given. A clear window, in which it stays under 1 just above the plasmon, is looked for only where the plasmon lies under 5 eV.", "At 633 nm, by axis, ε is −2.1 + 13i at 7° from c, 2.9 + 19i nearly perpendicular to the bc plane and 4.3 + 17i along b. Depending on the polarisation, the reflectance runs from 48 to 50%, a contrast of 2 points.", "The absorption of a small sphere of it in water has no strong, clear peak between 0.5 and 5 eV, but rises to 40 μm² per μm³ by 5 eV. The sphere's plasmon needs ε₁ near −3.5 and a small ε₂.", "From 1.65 eV to 2.90 eV, ε₁ is negative for one polarisation and positive for another, and that is the widest of several such stretches. But to count as hyperbolic it has to be larger in size than ε₂ in both, and no such range is 0.05 eV wide. Within that stretch it comes nearest at 1.87 eV, where ε is −2.8 + 13i at 8° from c and 3.6 + 17i along b."]}, "run_times": {"this_property": ["r²SCAN single point with independent-particle optics (10 atoms, 450 k-points, 162 bands, k·p interpolation between the k-points): 2.1 min on 16 vCPUs (Intel Xeon)."]}}